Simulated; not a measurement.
{"formula": "AgPdAs2O7", "space_group": "C2", "property": "band gap", "method": {"name": "HSE06, without phonons or spin–orbit coupling", "program": "dft", "known_error": "In our one test on a magnet of a 4d or 5d metal HSE06's gap was about 2 eV wider than the measured one, and in 44 magnetic insulators of 3d metals it missed by 0.7 eV on average."}, "notes": ["Whether the gap is direct is judged in the zone of the magnetic cell, which is twice as large as the crystal's primitive cell and folds its bands.", "The remaining notes are on the crystal's structure and ground state.", "r²SCAN can choose the wrong magnetic order, or give one to a crystal that really has none."], "caution": "Some of these results are doubtful; see the notes after them.", "values": {"band_gap_eV": 1.38, "gap_type": "indirect", "least_direct_gap_eV": 1.46, "sizes_of_the_largest_moments_within_atomic_spheres_μB": {"Pd": 0.62}}, "structure": {"cell": {"a": 6.909, "b": 8.795, "c": 4.739, "beta": 98.82}, "sites": [["Ag", "2a", 0, 0, 0], ["Pd", "2a", 0, 0.6092, 0], ["As", "4c", 0.222, 0.272, 0.417], ["O", "2b", 0, 0.1992, 0.5], ["O", "4c", 0.1263, 0.7872, 0.2697], ["O", "4c", 0.1935, 0.4344, 0.2375], ["O", "4c", 0.2256, 0.6163, 0.7777]], "relaxed_in": "r²SCAN", "starting_structure": "a calculated one from the Open Quantum Materials Database"}, "ground_state": {"method": "r²SCAN", "program": "dft", "energy_above_hull_meV_per_atom": 60, "band_gap_eV": 0.47, "magnetic_order": "antiferromagnetic"}, "notes_on_the_results": {"notes": ["HSE06 can hold up moments and open a false gap in a compound of a 4d or 5d metal that is really a metal, as many ruthenates and molybdates are."]}, "run_times": {"this_property": ["HSE06 single point with band energies (22 atoms, 30 k-points, bands at 6 k-points, spin-polarised): 2.3 min on 16 vCPUs (AMD EPYC)."]}}